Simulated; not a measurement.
{"series": "one dangling bond's passivants (at H166, a dangling bond on N, backed by three Ga) in a stack of Al₂O₃ on GaN(0001), by the passivant", "what_changes": "the passivant", "about": "These values are gathered from the members' own records, and the series may have further members that aren't given here. A pair of members is compared in the methods that have both. The methods disagree on it if two put it in opposite orders, each by more than any stated margin, and it's otherwise too close to tell if one is within that margin. Signs are counted likewise. A percentage is null where the mean size is within the margin. Agreement between methods doesn't show that they're right.", "quantities": [{"quantity": "the binding energy against the free atoms or radicals, in eV, with the Fermi level at mid-gap in GaN", "methods_and_checks": ["Plane-wave PAW DFT, with waves that fade out about a cutoff of 510 eV and end at 561, the one k-point (¼, ¼, ¼) and 0.01 eV of Gaussian smearing. The meta-GGA r²SCAN and the screened hybrid HSE06 each relaxed all the atoms, at a fixed lattice. The learned potential PET-MAD proposed the forms. Each defect is in its lowest held charge, and a group such as OH is whole unless a note says otherwise. A layer's band edges are calculated apart, in the same functional on a k-mesh, and lined up by the potential at its inner atoms. They are the bulk material's, and lack a thin layer's confinement, though a monolayer's are those of the lone sheet. A crystal's have r²SCAN's shift from spin–orbit coupling, which nothing else has, and a glass's lie in the tails of its bands. Against 10 measured activation energies of H₂'s reaction with dangling bonds and of the H's loss, with zero-point terms, HSE06 was 0.35 eV off on average (16% of their size). That missed our marks, but beat predicting no change between like cases. The others' mean misses were: HISS 0.36 eV (17%), r²SCAN 0.39 eV (18%). At the Si and Ge of a channel, its barriers counted from H₂ in the gas were on average 0.33 eV too low (21%), and its energies to free an H atom 0.48 eV too high (18%). Some of the measured barriers count from H₂ dissolved in the oxide, which could move that first error by 0.1 eV (6%) either way. Those are all in Si, SiGe, SiC or SiO₂, and no other material's, passivant's or step's energy was checked. r²SCAN's anharmonic X–H stretches were on average 2.6% from 12 measured ones, some of them on free surfaces. That failed our check, as it did no better between like cases than predicting no change. Against 10 measured levels of dangling bonds at Si and SiC under SiO₂, HSE06 was 0.58 eV off on average (28% of the gap). That failed our check, as it did no better between like cases than predicting no change. On Si its +1/0 levels were on average 0.31 eV too low (28%), and its 0/−1 levels 0.13 eV too high (12%). On SiC those of a C adatom over a second-layer C, which may not be the measured centre, were 2.01 eV too high (62%). On the hollow site, which was tried afterwards, its +1/0 level was 0.43 eV too low (13%), and its 0/−1 level 0.92 eV too high (28%). Against 46 measured levels of main-group defects in bulk crystals, placed in the middle of such stacks' channels, HSE06 gave a value for 43, and was 0.13 eV off on average (7% of the gap). That missed our marks, but beat predicting no change between like cases. Against 24 measured levels of transition metals placed likewise, HSE06 was 0.18 eV off on average (13% of the gap). That passed our check. Against 9 measured levels in insulators, which are less surely assigned, HSE06 gave a value for 7, and was 0.54 eV off on average (8% of the insulator's calculated gap), mostly too low. That missed our marks, but beat predicting no change between like cases. Against 36 measured valence offsets at insulators, HSE06 was 0.73 eV off on average (36% of their size), mostly too low. That missed our marks, but beat predicting no change between like cases. HSE06's isotropic hyperfine couplings were a median of 22% from 9 measured ones. That missed our marks, but beat predicting no change between like cases. For Al₂O₃ on GaN(0001), the HSE06 barrier for holes from GaN into amorphous Al₂O₃, at its (0001) face, is 0.65 eV (60%) under the median of 5 laboratories' measurements, which span 1.4 eV. For Al₂O₃ on GaN(0001), the HSE06 barrier for holes from GaN into amorphous Al₂O₃, at its (000-1) face, is 0.56 eV (28%) under one laboratory's measurement. For Al₂O₃ on GaN(0001), the HSE06 barrier for electrons from GaN into amorphous Al₂O₃, at its (0001) face, is 0.40 eV (18%) under one laboratory's measurement. On Al₂O₃ on GaN(0001): The disorder of so small a cell leaves a built-in field of about 0.9 V/nm in the film, in HSE06, which shifts its levels with depth. The Al₂O₃ has partly ordered, following the crystal, with its O in five planes, so it is no true glass, though its band edges are taken as the glass's."], "members": [{"member": "F", "note": "At mid-gap HSE06 has the charge −1 when bare, and −1 with the passivant. The stack was built round an H atom at this site, so a larger passivant may have less room than one that was there as the insulator grew. In HSE06's charge −1 the passivant has left the defect's own atoms, and bonds to Al188 and Al223. In HSE06's charge −2 the passivant has left the defect's own atoms, and bonds to Al188 and Al223. With the passivant: In HSE06's charge −1 and −2 every held start rebonded, so that the defect left the site at which it was made, or spread into the glass. A level to a charge that stayed includes that rearrangement, which needn't be undone when the carrier returns.", "HSE06": 3.01, "HISS": 3.23, "r²SCAN": 3.4}, {"member": "H", "note": "At mid-gap HSE06 has the charge −1 when bare, and 0 with the passivant.", "HSE06": 4.48, "HISS": 4.51, "r²SCAN": 4.32}], "agreement": {"margin": 0.05, "all methods": {"on_each_member's_sign": {"agree": 2, "disagree": 0}, "on_each_pair's_order": {"agree": 1, "disagree": 0}}, "HISS against HSE06": {"on_each_member's_sign": {"agree": 2, "disagree": 0}, "on_each_pair's_order": {"agree": 1, "disagree": 0}, "mean_difference": 0.125, "mean_absolute_difference_as_percent_of_the_mean_size": 3.3, "mean_absolute_difference_in_changes_between_members_as_percent_of_their_mean_size": 12.9}, "r²SCAN against HSE06": {"on_each_member's_sign": {"agree": 2, "disagree": 0}, "on_each_pair's_order": {"agree": 1, "disagree": 0}, "mean_difference": 0.115, "mean_absolute_difference_as_percent_of_the_mean_size": 7.3, "mean_absolute_difference_in_changes_between_members_as_percent_of_their_mean_size": 37.4}}}, {"quantity": "the energy that passivation takes up, in eV, with atoms exchanged with their elements and the Fermi level at mid-gap in GaN", "methods_and_checks": ["Plane-wave PAW DFT, with waves that fade out about a cutoff of 510 eV and end at 561, the one k-point (¼, ¼, ¼) and 0.01 eV of Gaussian smearing. The meta-GGA r²SCAN and the screened hybrid HSE06 each relaxed all the atoms, at a fixed lattice. The learned potential PET-MAD proposed the forms. Each defect is in its lowest held charge, and a group such as OH is whole unless a note says otherwise. A layer's band edges are calculated apart, in the same functional on a k-mesh, and lined up by the potential at its inner atoms. They are the bulk material's, and lack a thin layer's confinement, though a monolayer's are those of the lone sheet. A crystal's have r²SCAN's shift from spin–orbit coupling, which nothing else has, and a glass's lie in the tails of its bands. Against 10 measured activation energies of H₂'s reaction with dangling bonds and of the H's loss, with zero-point terms, HSE06 was 0.35 eV off on average (16% of their size). That missed our marks, but beat predicting no change between like cases. The others' mean misses were: HISS 0.36 eV (17%), r²SCAN 0.39 eV (18%). At the Si and Ge of a channel, its barriers counted from H₂ in the gas were on average 0.33 eV too low (21%), and its energies to free an H atom 0.48 eV too high (18%). Some of the measured barriers count from H₂ dissolved in the oxide, which could move that first error by 0.1 eV (6%) either way. Those are all in Si, SiGe, SiC or SiO₂, and no other material's, passivant's or step's energy was checked. r²SCAN's anharmonic X–H stretches were on average 2.6% from 12 measured ones, some of them on free surfaces. That failed our check, as it did no better between like cases than predicting no change. Against 10 measured levels of dangling bonds at Si and SiC under SiO₂, HSE06 was 0.58 eV off on average (28% of the gap). That failed our check, as it did no better between like cases than predicting no change. On Si its +1/0 levels were on average 0.31 eV too low (28%), and its 0/−1 levels 0.13 eV too high (12%). On SiC those of a C adatom over a second-layer C, which may not be the measured centre, were 2.01 eV too high (62%). On the hollow site, which was tried afterwards, its +1/0 level was 0.43 eV too low (13%), and its 0/−1 level 0.92 eV too high (28%). Against 46 measured levels of main-group defects in bulk crystals, placed in the middle of such stacks' channels, HSE06 gave a value for 43, and was 0.13 eV off on average (7% of the gap). That missed our marks, but beat predicting no change between like cases. Against 24 measured levels of transition metals placed likewise, HSE06 was 0.18 eV off on average (13% of the gap). That passed our check. Against 9 measured levels in insulators, which are less surely assigned, HSE06 gave a value for 7, and was 0.54 eV off on average (8% of the insulator's calculated gap), mostly too low. That missed our marks, but beat predicting no change between like cases. Against 36 measured valence offsets at insulators, HSE06 was 0.73 eV off on average (36% of their size), mostly too low. That missed our marks, but beat predicting no change between like cases. HSE06's isotropic hyperfine couplings were a median of 22% from 9 measured ones. That missed our marks, but beat predicting no change between like cases. For Al₂O₃ on GaN(0001), the HSE06 barrier for holes from GaN into amorphous Al₂O₃, at its (0001) face, is 0.65 eV (60%) under the median of 5 laboratories' measurements, which span 1.4 eV. For Al₂O₃ on GaN(0001), the HSE06 barrier for holes from GaN into amorphous Al₂O₃, at its (000-1) face, is 0.56 eV (28%) under one laboratory's measurement. For Al₂O₃ on GaN(0001), the HSE06 barrier for electrons from GaN into amorphous Al₂O₃, at its (0001) face, is 0.40 eV (18%) under one laboratory's measurement. On Al₂O₃ on GaN(0001): The disorder of so small a cell leaves a built-in field of about 0.9 V/nm in the film, in HSE06, which shifts its levels with depth. The Al₂O₃ has partly ordered, following the crystal, with its O in five planes, so it is no true glass, though its band edges are taken as the glass's."], "members": [{"member": "F", "note": "At mid-gap HSE06 has the charge −1 when bare, and −1 with the passivant. The stack was built round an H atom at this site, so a larger passivant may have less room than one that was there as the insulator grew. In HSE06's charge −1 the passivant has left the defect's own atoms, and bonds to Al188 and Al223. In HSE06's charge −2 the passivant has left the defect's own atoms, and bonds to Al188 and Al223. With the passivant: In HSE06's charge −1 and −2 every held start rebonded, so that the defect left the site at which it was made, or spread into the glass. A level to a charge that stayed includes that rearrangement, which needn't be undone when the carrier returns.", "HSE06": -2.24, "HISS": -2.58, "r²SCAN": -2.54}, {"member": "H", "note": "At mid-gap HSE06 has the charge −1 when bare, and 0 with the passivant.", "HSE06": -2.22, "HISS": -2.25, "r²SCAN": -1.99}, {"member": "O in place of the N", "note": "At mid-gap HSE06 has the charge −1 when bare, and 0 with the passivant.", "HSE06": -4.12, "HISS": -4.19, "r²SCAN": -3.94}, {"member": "S in place of the N", "note": "At mid-gap HSE06 has the charge −1 when bare, and 0 with the passivant.", "HSE06": -1.91, "HISS": -1.98, "r²SCAN": -1.63}, {"member": "Se in place of the N", "note": "At mid-gap HSE06 has the charge −1 when bare, and 0 with the passivant.", "HSE06": -1.31, "HISS": -1.37, "r²SCAN": -1.0}], "agreement": {"margin": 0.05, "all methods": {"on_each_member's_sign": {"agree": 5, "disagree": 0}, "on_each_pair's_order": {"agree": 9, "disagree": 0, "too_close_to_tell": 1}}, "HISS against HSE06": {"on_each_member's_sign": {"agree": 5, "disagree": 0}, "on_each_pair's_order": {"agree": 9, "disagree": 0, "too_close_to_tell": 1}, "mean_difference": -0.114, "mean_absolute_difference_as_percent_of_the_mean_size": 4.8, "mean_absolute_difference_in_changes_between_members_as_percent_of_their_mean_size": 10.6}, "r²SCAN against HSE06": {"on_each_member's_sign": {"agree": 5, "disagree": 0}, "on_each_pair's_order": {"agree": 9, "disagree": 0, "too_close_to_tell": 1}, "mean_difference": 0.14, "mean_absolute_difference_as_percent_of_the_mean_size": 11.0, "mean_absolute_difference_in_changes_between_members_as_percent_of_their_mean_size": 22.2}}}]}